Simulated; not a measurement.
{"formula": "V8O15", "space_group": "P-1", "property": "magnetic ground state among collinear orders", "method": {"name": "r²SCAN", "program": "dft", "known_error": "On oxides and halides that come out as metals without a U in our tests, it told rightly whether a magnet has a net moment or is an antiferromagnet in 25 of 44, and gave moments to 32 of 38 that have no magnetic order. Its competing phases and elements may have used one too. Put on one zero, their energies agreed within 0.13 meV per atom in nine of ten, but about one magnetic run in fifty ended in another state."}, "notes": ["The moments are spins alone, and a site's is that within a sphere whose radius is about 0.4 of its atom's shortest bond.", "A label such as V1 counts that element's sites, in the structure's order.", "The polarisation is averaged over about 0.1 eV.", "Without a U, r²SCAN can turn an insulating oxide or halide with moments into a metal.", "r²SCAN can give a metal moments that are too large, or that the real one lacks, and can choose the wrong order."], "caution": "Some of these results are doubtful; see the notes after them.", "structure": {"cell": {"a": 5.439, "b": 6.974, "c": 13.36, "alpha": 102.49, "beta": 97.77, "gamma": 108.84}, "sites": [["V", "2i", 0.1753, 0.1788, 0.4512], ["V", "2i", 0.1852, 0.6818, 0.4549], ["V", "2i", 0.1912, 0.5004, 0.1928], ["V", "2i", 0.2168, 0.0067, 0.1907], ["V", "2i", 0.2746, 0.3409, 0.9418], ["V", "2i", 0.2636, 0.8376, 0.9375], ["V", "2i", 0.3262, 0.6486, 0.6811], ["V", "2i", 0.3141, 0.1576, 0.6867], ["O", "2i", 0.0028, 0.8682, 0.4201], ["O", "2i", 0.0327, 0.4987, 0.3198], ["O", "2i", 0.0794, 0.2076, 0.1559], ["O", "2i", 0.0857, 0.8292, 0.0544], ["O", "2i", 0.1245, 0.5261, 0.8908], ["O", "2i", 0.1437, 0.1457, 0.7871], ["O", "2i", 0.1972, 0.8465, 0.6079], ["O", "2i", 0.2148, 0.4685, 0.5235], ["O", "2i", 0.3218, 0.1872, 0.3422], ["O", "2i", 0.3462, 0.8092, 0.2426], ["O", "2i", 0.3758, 0.5086, 0.0792], ["O", "2i", 0.4032, 0.1355, 0.9767], ["O", "2i", 0.429, 0.8335, 0.8154], ["O", "2i", 0.4621, 0.4584, 0.7179], ["O", "2i", 0.4875, 0.2002, 0.5497]], "relaxed_in": "r²SCAN", "starting_structure": "a calculated one from the Materials Project"}, "values": {"magnetic_order": "ferromagnetic", "kind_of_order_is_decided_in_this_method": true, "net_moment_μB_per_formula_unit": 10.0, "magnetisation_T": 0.51, "site_moments_μB": {"V1": 1.04, "V2": 0.81, "V3": 0.98, "V4": 1.1, "V5": 1.06, "V6": 1.14, "V7": 1.05, "V8": 0.88, "O2": -0.06, "O3": -0.1, "O4": -0.08, "O5": -0.09, "O6": -0.09, "O9": -0.11, "O10": -0.04, "O11": -0.09, "O12": -0.1, "O13": -0.08, "O14": -0.07, "O15": -0.08}, "spin_polarisation_at_fermi_level_percent": 100, "whole_band_gap_of_the_insulating_spin_eV": 2.93, "list_of_orders": [{"order": "parallel spins", "energy_meV_per_magnetic_atom": 0}, {"order": "spins opposed in none of the V5–V5 pairs at 2.71 Å, none of the V1–V2 pairs at 2.78 Å, none of the V4–V7 pairs at 2.85 Å, all of the V3–V8 pairs at 2.92 Å, all of the V1–V8 pairs at 2.96 Å, all of the V7–V8 pairs at 3.42 Å, none of the V1–V7 pairs at 3.47 Å and all of the V4–V8 pairs at 3.48 Å", "energy_meV_per_magnetic_atom": 18.2}, {"order": "spins opposed in none of the V5–V5 pairs at 2.71 Å, all of the V1–V2 pairs at 2.78 Å, none of the V4–V7 pairs at 2.85 Å, none of the V3–V8 pairs at 2.92 Å, none of the V1–V8 pairs at 2.96 Å, none of the V7–V8 pairs at 3.42 Å, none of the V1–V7 pairs at 3.47 Å and none of the V4–V8 pairs at 3.48 Å", "energy_meV_per_magnetic_atom": 24}, {"order": "spins opposed in all of the V5–V5 pairs at 2.71 Å, none of the V1–V2 pairs at 2.78 Å, none of the V4–V7 pairs at 2.85 Å, all of the V3–V8 pairs at 2.92 Å, none of the V1–V8 pairs at 2.96 Å, all of the V7–V8 pairs at 3.42 Å, none of the V1–V7 pairs at 3.47 Å and none of the V4–V8 pairs at 3.48 Å", "energy_meV_per_magnetic_atom": 39}]}, "ground_state": {"method": "r²SCAN", "program": "dft", "energy_above_hull_meV_per_atom": 1}, "notes_on_the_results": {"notes": ["By their coarse meshes of k-points, the list's energies can be several meV off.", "This is the lowest state found from 49 collinear starts. The list's distances and energies, per V, are from rougher runs with fewer k-points, on the structure relaxed from parallel spins. With the two compared states relaxed and with the full k-points, the best other state lies 13.8 meV per V higher. The list leaves out further states, from +35 up.", "It is a half-metal, with its gap in the minority spin."]}}